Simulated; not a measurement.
{"subject": "Diffusion of one Ti adatom on monolayer 1T-PtS₂", "series": ["Adatoms on monolayer 1T-PtS₂, in which the adatom changes", "Ti adatoms on free-standing monolayers, in which the monolayer changes"], "substrate": "The cell has Pt₁₆S₃₂ and one adatom, in 14.09 × 14.09 Å at 60°, and is 18.0 Å high. The sheet is free-standing, with no atom held, and its unstrained r²SCAN+rVV10 lattice constant is 3.523 Å. The clean slab was relaxed in each semilocal method, also from one random shake, which found nothing lower by over 0.02 eV.", "method": {"r²SCAN+rVV10": "Plane-wave PAW in the DFT code, with a cutoff of 570 eV (the middle of a smooth one), 2 × 2 k-points centred on Γ, Gaussian smearing of 0.01 eV extrapolated to zero, and a dipole correction. Spin is collinear, with a free moment. Each site and saddle is converged to 0.03 eV/Å on DFT's own forces, and each saddle's DFT curvature along its path is negative or nearly zero, unless a doubt says otherwise. Forces had an SCF tolerance of 1e-6 eV an atom, which is looser than the default. Each energy had the default, and the program's search for lower electronic states.", "rev-vdW-DF2": "Converged in the same way at its own lattice constant (+0.8%), with a cutoff of 420 eV. r²SCAN+rVV10's points didn't give its barriers, so it had a search of its own, from those paths.", "PBEsol": "Converged in the same way at its own lattice constant (+0.3%), with a cutoff of 420 eV. r²SCAN+rVV10's points didn't give its barriers, so it had a search of its own, from those paths.", "HSE06+D3(BJ)": "Single points on r²SCAN+rVV10's structures, at 420 eV, with the search for lower electronic states. D3 has its published weights, under which its coefficients can jump along a path, so the barriers are HSE06's without it. Only each route's highest saddle was repeated.", "search": "The learned potential PET-MAD-S v1.6.0 and then PET-OMat-S v1.0.0, corrected to this case's 11 r²SCAN+rVV10 points, proposed the structures. From 8 unlike places it found 2 sites and traced 4 paths between sites. Exchange with the surface's atoms isn't covered. Every energy here is DFT's, but which sites a saddle joins, and the stability of each point in other directions, rest on that corrected potential.", "left_out": "The energies have no zero-point or thermal part, and no spin–orbit coupling. The cell is neutral, and the surface has no defects but those named."}, "known_errors": ["Against 87 measured barriers on flat faces, mostly of metals, r²SCAN+rVV10's median error is 26% (0.08 eV), more often too high than too low, which misses our mark of 20%. Between cases that share an adatom or a substrate and differ by over 0.1 eV, it has the right order in 169 of 186 pairs, with a mean error of 47% of the mean difference. The measurements have errors too, and those of different laboratories sometimes differ severalfold. Only 9 of them aren't on metals (Ge(001), Si(001), TiO2(110), graphene), and there the median error is 31% (0.09 eV), or 26% in PBEsol.", "Against 26 measured adsorption energies of metal atoms, nearly all on metals, r²SCAN+rVV10's median error is 26% (0.53 eV; always guessing the measured median gives 15%), and it binds too strongly in 21. That misses our mark of 10%.", "A harder search from other starts, begun on another potential, was made for 10 random cases of this sort. It changed 1 of 8 barriers by over 0.03 eV (+0.03 eV), and 1 more had a value in only one of the searches. Rearranged structures are only met by chance, and it met one over 0.1 eV below the usual search's lowest in none of those cases. In one its lowest site was 0.4 eV (15%) higher.", "In 5 random cases on sheets, a wider cell changed barriers by a mean of 0.01 eV (2% of their mean size) and at most 0.02 eV, and adsorption energies by a mean of 0.03 eV (1% of their mean size) and at most 0.08 eV. In 1 case the larger cell gave no barrier."], "meanings": "An adsorption energy is from the clean slab and the free atom, and is negative where the atom binds. A barrier for hopping is the highest saddle on the lowest route that was found from the adatom's lowest site to a copy of it, less that site's energy. A structure counts as rearranged, and not as a site, if an atom of the slab has left its place, or if the adatom lies over 2 Å below where it would touch the slab from above (by covalent radii).", "doubts": ["Some of these results are doubtful; see the notes after them."], "energies_eV": {"barrier for hopping, in the easiest direction": {"rev-vdW-DF2": 1.074, "PBEsol": 1.175}, "barrier for hopping, in any other direction": {"PBEsol": 1.175}, "adsorption energy": {"r²SCAN+rVV10": -3.896, "rev-vdW-DF2": -4.749, "PBEsol": -5.109, "HSE06+D3(BJ)": -3.885}, "adsorption energy in the rearranged structure": {"r²SCAN+rVV10": -6.093}}, "not_found": ["r²SCAN+rVV10 has no barrier for hopping in the easiest direction, as the paths that were tried lead down into a rearranged structure.", "The barrier for hopping in any other direction isn't given in rev-vdW-DF2, as rev-vdW-DF2's lowest route runs below the site from which it starts, by 0.74 eV on the corrected potential, so the atom may be trapped on the way. That route's top lies 1.07 eV above the site."], "agreement_between_methods": ["The barrier for hopping spans 0.101 eV among these 2 methods, or 9% of their mean size.", "The adsorption energy spans 1.224 eV among these 4 methods, or 28% of their mean size.", "They agree on the sign of each energy that more than one of them gives."], "sites_and_saddles_in_r²SCAN+rVV10": {"lowest site": {"nearest_neighbours_A": "1 S at 2.25, 1 S at 2.34, 1 S at 2.36, 1 Pt at 2.55, 1 Pt at 2.82", "height_over_the_clean_slab's_outermost_atom_A": 0.71, "most_displaced_atom_of_the_slab": "S, by 0.89 Å", "adatom's_Bader_charge_e": 1.54, "adatom's_Hirshfeld_moment_muB": 0.93, "cell's_moment_muB": 2.0, "highest_filled_and_lowest_empty_level_at_the_sampled_k_points_from_the_vacuum_eV": {"r²SCAN+rVV10": [-5.19, -4.64], "HSE06+D3(BJ)": [-5.52, -4.35]}, "atoms_around_the_adatom_A": "Ti 0.00 0.00 0.00; S -2.22 -0.35 -0.14; S 2.14 -0.71 -0.63; S 0.21 2.32 -0.35; Pt 0.31 -1.64 -1.93; Pt -1.65 1.50 -1.73; S 0.12 0.45 -2.98; Pt 1.96 1.45 -1.82; S 0.29 -3.67 -0.75; Pt -3.39 -1.55 -1.82"}, "rearranged structure": {"energy_over_the_lowest_site_eV": -2.198, "place": "beneath the surface", "nearest_neighbours_A": "2 S at 2.32, 1 S at 2.38, 1 Pt at 2.41, 1 S at 2.49", "height_over_the_clean_slab's_outermost_atom_A": -0.88, "most_displaced_atom_of_the_slab": "Pt, by 1.92 Å, with its neighbours 2 S at 2.25, 1 Ti at 2.41 Å", "adatom's_Bader_charge_e": 1.81, "adatom's_Hirshfeld_moment_muB": 0.0, "highest_filled_and_lowest_empty_level_at_the_sampled_k_points_from_the_vacuum_eV": {"r²SCAN+rVV10": [-5.98, -4.99]}, "atoms_around_the_adatom_A": "Ti 0.00 0.00 0.00; S -0.39 -2.00 1.09; S 1.54 1.34 1.09; S 1.52 -0.88 -1.61; Pt -0.89 0.51 -2.18; S -2.04 1.17 0.83; Pt 1.43 -2.87 -0.26; Pt 3.20 0.19 -0.25; S -0.27 2.66 -1.92; S -2.44 -1.10 -1.92; Pt 1.45 3.27 -0.37; Pt -2.10 -2.89 -0.37; S 3.21 -1.85 0.99; Pt -2.05 3.25 -0.41; Pt -3.84 0.15 -0.41"}}, "in_the_other_searches": {"rev-vdW-DF2": {"lowest site": {"nearest_neighbours_A": "1 S at 2.34, 2 S at 2.39, 1 S at 2.41, 2 Pt at 2.60, 1 Pt at 2.64", "size_of_the_adatom's_moment_muB": 0.0}, "saddle of the easiest hop": {"nearest_neighbours_A": "1 S at 2.22, 1 S at 2.44, 1 Pt at 2.47", "size_of_the_adatom's_moment_muB": 1.24}}, "PBEsol": {"lowest site": {"nearest_neighbours_A": "1 S at 2.33, 2 S at 2.37, 1 S at 2.39, 2 Pt at 2.59, 1 Pt at 2.63", "size_of_the_adatom's_moment_muB": 0.0}, "saddle of the easiest hop": {"nearest_neighbours_A": "1 S at 2.21, 1 S at 2.42, 1 Pt at 2.44", "size_of_the_adatom's_moment_muB": 1.22}}}, "clean_surface": {"band_edges_on_a_Γ_centred_3x3_mesh_from_the_vacuum_eV": {"r²SCAN+rVV10": [-6.68, -4.6], "HSE06+D3(BJ)": [-7.04, -4.33]}, "the_same_at_the_k_points_of_the_adatom's_runs,_which_can_miss_the_edges": {"r²SCAN+rVV10": [-6.68, -4.6], "HSE06+D3(BJ)": [-7.08, -4.33]}}, "free_atom": {"moment_muB": {"r²SCAN+rVV10": 4.0, "rev-vdW-DF2": 3.5, "PBEsol": 4.0, "HSE06+D3(BJ)": 2.0}, "note": "Each is that method's lowest state, while the real atom has 2 unpaired electrons (by ASE's table)."}, "notes_on_the_results": {"doubts": ["The search met a structure in which the atom has gone beneath the surface, or displaced or reacted with its atoms, and which is 2.20 eV lower in r²SCAN+rVV10, 1.74 eV lower in rev-vdW-DF2 and 1.55 eV lower in PBEsol. So any barriers are those of a metastable adatom, and the barrier to that structure, which wasn't calculated, may be lower.", "In rev-vdW-DF2 and PBEsol a path between sites that is lower than the hop leads down into a rearranged structure, on the corrected potential. It wasn't counted as a hop, so the atom may well sink or react before it hops, and no rates are given.", "In rev-vdW-DF2 and PBEsol the spin differs between a site and its saddle. The barrier assumes that it changes freely, and a crossing of the two states elsewhere on the path could lie higher.", "The methods give the adatom unlike spins at its lowest site, with 0.9 μB in r²SCAN+rVV10, 0.0 μB in rev-vdW-DF2, 0.0 μB in PBEsol and 1.0 μB in HSE06+D3(BJ)."]}, "run_times": ["r²SCAN+rVV10 scan of a sheet's lattice constant in the DFT code (3 atoms): 19 s on 8 vCPUs (AMD EPYC).", "r²SCAN+rVV10 relaxation of a clean slab (48 atoms): 124 s on 16 vCPUs (AMD EPYC).", "search for sites and paths on the learned potential PET-MAD-S v1.6.0 (49 atoms): 106 s on 8 vCPUs (AMD EPYC).", "r²SCAN+rVV10 single points that steer the search in the DFT code, 2 runs (49 atoms): 17 to 35 s each on one H100.", "search for sites and paths on the learned potential PET-OMat-S v1.0.0, corrected to the DFT points so far, 7 runs (49 atoms): 267 to 11,149 s each on 8 vCPUs (AMD EPYC, Intel Xeon).", "r²SCAN+rVV10 points that settle a minimum, and its search for lower states, in the DFT code, 2 runs (49 atoms): 36 to 56 s each on one H100.", "r²SCAN+rVV10 single point of a clean slab, with the search for lower states, in the DFT code (48 atoms): 245 s on 16 vCPUs (AMD EPYC 9755).", "r²SCAN+rVV10 states of a free atom in the DFT code (1 atoms): 54 s on 8 vCPUs (AMD EPYC).", "r²SCAN+rVV10 single point of a clean slab, for its band edges, in the DFT code (48 atoms): 8 s on one H100.", "rev-vdW-DF2 scan of a sheet's lattice constant in the DFT code (3 atoms): 51 s on 8 vCPUs (Intel Xeon).", "rev-vdW-DF2 relaxation of a clean slab, 2 runs (48 atoms): 15 to 245 s each on 16 vCPUs (Intel Xeon).", "rev-vdW-DF2 single point of a clean slab, with the search for lower states, in the DFT code (48 atoms): 75 s on 16 vCPUs (AMD EPYC 9755).", "rev-vdW-DF2 states of a free atom in the DFT code (1 atoms): 72 s on 8 vCPUs (AMD EPYC).", "rev-vdW-DF2 points that settle a minimum, and its search for lower states, in the DFT code, 3 runs (49 atoms): 29 to 62 s each on one H100.", "rev-vdW-DF2 single points that steer the search in the DFT code, 8 runs (49 atoms): 10 to 30 s each on one H100.", "search for sites and paths on the learned potential PET-OMat-S v1.0.0, corrected to the DFT points so far, 3 runs (49 atoms): 4,122 to 19,974 s each on 16 vCPUs (AMD EPYC, Intel Xeon).", "rev-vdW-DF2 points that settle a saddle, and its search for lower states, in the DFT code (49 atoms): 58 s on one H100.", "PBEsol scan of a sheet's lattice constant in the DFT code (3 atoms): 34 s on 8 vCPUs (Intel Xeon).", "PBEsol relaxation of a clean slab, 2 runs (48 atoms): 13 to 53 s each on 16 vCPUs (AMD EPYC, Intel Xeon).", "PBEsol single point of a clean slab, with the search for lower states, in the DFT code (48 atoms): 61 s on 16 vCPUs (AMD EPYC 9755).", "PBEsol states of a free atom in the DFT code (1 atoms): 24 s on 8 vCPUs (AMD EPYC).", "PBEsol points that settle a minimum, and its search for lower states, in the DFT code, 3 runs (49 atoms): 28 to 45 s each on one H100.", "PBEsol single points that steer the search in the DFT code, 6 runs (49 atoms): 13 to 19 s each on one H100.", "PBEsol points that settle a saddle, and its search for lower states, in the DFT code, 2 runs (49 atoms): 59 to 70 s each on one H100.", "HSE06+D3(BJ) single point of a clean slab, with the search for lower states, in the DFT code (48 atoms): 33 s on one H100.", "HSE06+D3(BJ) states of a free atom in the DFT code (1 atoms): 34 s on 8 vCPUs (AMD EPYC).", "HSE06+D3(BJ) single point of a clean slab, for its band edges, in the DFT code (48 atoms): 9 s on one H100.", "HSE06+D3(BJ) single points, with the search for lower states, in the DFT code (49 atoms): 32 s on one H100."]}